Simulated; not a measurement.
{"formula": "VRuBi", "space_group": "P4/nmm", "property": "relaxed structure and formation energy", "method": {"name": "r²SCAN+rVV10", "program": "dft", "known_error": "On layered crystals in our tests, it missed measured formation enthalpies by 0.08 eV per atom and volumes by 1.9% on average. Its competing phases and elements may have used any of our builds. Put on one zero, their energies agreed within 0.13 meV per atom in nine of ten, but about one magnetic run in fifty ended in another state."}, "notes": ["A learned potential took the relaxation's first steps, and DFT finished it. No distortion of lower symmetry was looked for, except any that an order of spins or orbitals brings, so the crystal may be unstable against one.", "The values with spin–orbit coupling rest on a further run, with no atom moved. All the others leave it out. In our tests on four compounds of Pb, formation energies lay 0.12 eV per atom below measured enthalpies on average without the coupling, and 0.03 below with it.", "The hull is built from a list of measured and predicted phases of these elements, in the same method. Most of those were relaxed by a learned potential and then loosely by DFT, which in a few left the potential's cell as it was.", "In our tests the cohesive energies of 22 transition metals missed by 0.4 eV per atom on average, and a compound carries its elements' errors in proportion.", "Without spin–orbit coupling, which lowers free atoms of Tl, Pb, Bi and Po, the cohesive energy is too high.", "The states at the Fermi level are averaged over about 0.1 eV.", "The formation energy is relative to bcc V, hcp Ru and rhombohedral Bi.", "Our list of phases has no other structure of this formula, so none was compared."], "structure": {"origin_choice": 2, "cell": {"a": 3.08, "c": 11.66}, "sites": [["V", "2c", 0.25, 0.25, 0.0641], ["Ru", "2c", 0.25, 0.25, 0.8191], ["Bi", "2c", 0.25, 0.25, 0.3488]], "relaxed_in": "r²SCAN+rVV10", "before_relaxation": {"source": "a calculated one from the Alexandria database", "space_group": "P4/nmm", "origin_choice": 2, "cell": {"a": 3.113, "c": 11.853}, "sites": [["V", "2c", 0.25, 0.25, 0.0635], ["Ru", "2c", 0.25, 0.25, 0.8213], ["Bi", "2c", 0.25, 0.25, 0.3479]]}}, "values": {"formation_energy_eV_per_atom": -0.101, "energy_above_hull_meV_per_atom": 115, "cohesive_energy_eV_per_atom": 4.83, "band_gap_eV": 0.0, "states_at_fermi_level_per_eV_per_atom": 0.58, "unenhanced_sommerfeld_coefficient_mJ_per_K2_per_mol_of_atoms": 1.37, "density_g_per_cm3": 10.84, "volume_Å3_per_atom": 18.44, "magnetic_order": "none", "formation_energy_with_spin_orbit_eV_per_atom": -0.073, "band_gap_with_spin_orbit_eV": 0.0, "states_at_fermi_level_with_spin_orbit_per_eV_per_atom": 0.5, "dimensions_of_bonding": 2, "is_polar": false, "nearest_neighbours_Å": {"V–Ru": 2.57, "Ru–Bi": 2.93}, "neighbours": {"V": "5 Ru (4 at 2.57 and 1 at 2.86 Å) and 8 V (4 at 2.64 and 4 at 3.08 Å)", "Ru": "5 V (4 at 2.57 and 1 at 2.86 Å), 4 Bi at 2.93 Å and 4 Ru at 3.08 Å", "Bi": "4 Ru at 2.93 Å and 4 Bi at 3.08 Å"}, "shortest_distances_of_other_pairs_Å": {"V–Bi": 3.32}, "lowest_mixture_of_other_formulas": [{"formula": "V5Ru3", "space_group": "Cmmm", "share_of_atoms": 0.333, "formation_energy_eV_per_atom": -0.365, "structure_is_from": "Alexandria"}, {"formula": "V3Ru5", "space_group": "Pbam", "share_of_atoms": 0.333, "formation_energy_eV_per_atom": -0.285, "structure_is_by_analogy": true}, {"formula": "Bi", "share_of_atoms": 0.333}], "energy_above_that_mixture_meV_per_atom": 115}, "notes_on_the_results": {"notes": ["The strongest bonds, judged by their lengths, form layers, and the shortest contact between those is Bi–Bi at 4.14 Å.", "No lower state came from starting with parallel or opposed spins."]}, "run_times": {"relaxation_and_ground_state": ["The learned potential PET-OMat, first guess at the structure, which DFT may not use (6 atoms): 10 s on 4 vCPUs (AMD EPYC).", "r²SCAN+rVV10 single point, 7 runs (6 atoms): from 6 s (392 k-points, light settings) to 15 s (392 k-points, spin-polarised, light settings) on 4 vCPUs, summing to 70 s.", "r²SCAN+rVV10 single point, 4 runs (12 atoms, spin-polarised, light settings): from 8 s (196 k-points) to 15 s (200 k-points) on 16 vCPUs (AMD EPYC), summing to 44 s.", "r²SCAN+rVV10 relaxation (6 atoms, 324 k-points, 6 steps): 9 s on 4 vCPUs (AMD EPYC).", "r²SCAN+rVV10 relaxation (6 atoms, 768 k-points, 6 steps): 13 s on 16 vCPUs (AMD EPYC).", "r²SCAN+rVV10 single point with band energies (6 atoms, 392 k-points, bands at 196 k-points): 7 s on 16 vCPUs (AMD EPYC).", "r²SCAN+rVV10 single point with density of states (6 atoms, 200 k-points, 1,600-point k-mesh for the density of states): 16 s on 4 vCPUs (AMD EPYC).", "r²SCAN+rVV10+SOC single point with density of states (6 atoms, 200 k-points, 1,600-point k-mesh for the density of states): 19 s on 16 vCPUs (Intel Xeon).", "Together these used 29 vCPU-minutes."]}}